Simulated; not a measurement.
{"formula": "Ge4Se3S", "space_group": "P-1", "property": "a dopant's or impurity's charge states, levels and formation energy", "of": {"defect": "interstitial As"}, "series": ["Guests between the atoms in Ge4Se3S (P-1)", "As between the atoms in different crystals"], "results": {"r²SCAN+rVV10": {"method": {"name": "r²SCAN+rVV10 supercell at one k-point, searched from several starting structures in PBEsol, with more supplied afterwards, corrected for its size, and set against HSE06's band edges, with the energies of the states that are stable or nearly so from a larger supercell of 144 atoms at four k-points", "program": "VASP 6.6.1 for the supercells and the alignment of the band edges, and our DFT code for the host's permittivities, gap in HSE06 and competing phases, with our own scripts for the search, the relaxations and the size correction", "known_error": "As it's run here, against 10 measured levels of interstitials (all in Si or Ge), this method was 0.08 eV off on average, or 7% of the gap (18% at worst), where guessing mid-gap is 27% off. Any that it didn't find in the gap (2) count as at its edge. That passed our mark. The tests of the method as it's run here weren't blind: the calculation, and our rules for which values count, were refined after results on those cases had been seen, though nothing was fitted to them. Formation energies were checked only for 8 interstitial 3d metals in Si, and were 0.43 eV (16%) from measured ones on average, and mostly too low.", "formation_energies": "They are VASP's, all raised by 0.02 eV, which is our DFT code's difference from it on single points at a charge of −1, each with its own elements. That is because VASP's PAW files here are lighter."}, "values": {"host_band_gap_in_HSE06_eV": 1.46, "stable_charges": [3, 1, -1], "further_charges_may_be_stable": true, "transition_levels": [{"charges": "+3/+1", "above_valence_band_eV": 0.09, "below_conduction_band_eV": 1.36}, {"charges": "+1/-1", "above_valence_band_eV": 0.29, "below_conduction_band_eV": 1.17}], "formation_energy_with_fermi_level_at_valence_band_top_eV": {"+3": 1.45, "+2": 1.6, "+1": 1.64, "0": 2.14, "-1": 2.21, "-3": 5.3}, "formation_energy_with_fermi_level_in_mid_gap_eV": 1.49, "growth_for_these_energies": {"favours_the_defect": "most", "chemical_potentials_from_elements_at_0_K_eV": {"As": -0.16}, "in_equilibrium_with": ["the phases into which the crystal would decompose, in its place", "elemental Ge", "solid GeAsS (structure by analogy)", "solid GeS₂ from the Materials Project"]}}, "bader_charges": {"method": "Bader's partition of r²SCAN+rVV10's density in our DFT code, on VASP's structures and spins, in units of e. They are usually much smaller than formal charges.", "by_the_cell's_charge": {"+3": {"guest": 0.6, "nearest_neighbours": [{"element": "Se", "count": 2, "mean_charge": -0.52, "in_the_perfect_crystal": -0.68}, {"element": "S", "count": 1, "mean_charge": -0.75, "in_the_perfect_crystal": -0.86}]}, "+1": {"guest": 0.3, "nearest_neighbours": [{"element": "Ge", "count": 1, "mean_charge": 0.52, "in_the_perfect_crystal": 0.74}, {"element": "Se", "count": 2, "mean_charge": -0.51, "in_the_perfect_crystal": -0.68}]}, "−1": {"guest": -0.11, "nearest_neighbours": [{"element": "Ge", "count": 3, "mean_charge": 0.59, "in_the_perfect_crystal": 0.74}, {"element": "S", "count": 1, "mean_charge": -0.8, "in_the_perfect_crystal": -0.86}]}}}, "second_code": {"method": "Our DFT code repeated the stable states in r²SCAN+rVV10 as single points on VASP's structures and spins, with its own PAW files and its own energies of the elements. It then searched each for a lower electronic state, with the spin free and the atoms held. The structures, the band edges, any change in a larger supercell and any hydrogen-like estimate are taken from the first calculation, so those aren't checked.", "levels_above_valence_band": {"(+3/+1)": {"VASP_eV": 0.09, "dft_eV": 0.09, "difference_as_percent_of_the_gap": -0.2}, "(+1/−1)": {"VASP_eV": 0.29, "dft_eV": 0.3, "difference_as_percent_of_the_gap": 1.0}}, "formation_energy_from_the_elements_in_mid_gap": {"VASP_eV": 1.3, "dft_eV": 1.32, "difference_as_percent": 1.6}, "search_by_charge": {"+3": "It found no state more than 0.05 eV lower.", "+1": "It found no state more than 0.05 eV lower.", "−1": "It found no state more than 0.05 eV lower."}}, "g0w0": {"method": "Our DFT code ran G₀W₀ from r²SCAN, without spin–orbit coupling, on the host's own cell, with a k-mesh of 3×3×2, and on the defect's closed shells, with the supercell's 64 sites and one k-point. A closed shell's quasiparticle gives the level with the atoms held, and our own code corrects that for the cell's size, taking its charge as a point. VASP's energy of the relaxation that follows is added where an electron leaves, and subtracted where one arrives. A level that takes several electrons at once is the mean of its steps. These levels weren't converged in the cell's size or checked against measurements, and a d or f level can depend strongly on the functional from which G₀W₀ starts.", "host's_gap_eV": 1.6, "levels": {"(+3/+1)": {"r²SCAN+rVV10's_level_as_percent_of_HSE06's_gap": 6, "G₀W₀'s_level_above_its_valence_band_eV": 0.14, "as_percent_of_its_gap": 9, "steps": [{"from_charge": 3, "to_charge": 2, "G₀W₀'s_level_with_the_atoms_held_eV": 0.86, "r²SCAN+rVV10's_relaxation_energy_eV": 0.53, "change_in_a_larger_supercell_eV": -0.07}, {"from_charge": 1, "to_charge": 2, "G₀W₀'s_level_with_the_atoms_held_eV": -0.15, "r²SCAN+rVV10's_relaxation_energy_eV": 0.15, "change_in_a_larger_supercell_eV": 0.02}]}}}}, "HSE06": {"method": {"name": "HSE06 supercell at one k-point, with the atoms relaxed from where r²SCAN+rVV10 left them after a search in PBEsol, and from the structures that were supplied afterwards, and corrected for its size, with r²SCAN+rVV10's changes of energy in a larger supercell of 144 atoms at four k-points", "program": "Our DFT code, after the semilocal runs in VASP 6.6.1, with our own scripts for the search, the relaxations and the size correction", "known_error": "As it's run here, against 9 measured levels of interstitials (all in Si or Ge), this method was 0.13 eV off on average, or 12% of the gap (28% at worst), where guessing mid-gap is 26% off. Any that it didn't find in the gap (2) count as at its edge. That missed our pass mark, since it lacked over a fifth of the levels. It gave no value for 1 more. The tests of the method as it's run here weren't blind: the calculation, and our rules for which values count, were refined after results on those cases had been seen, though nothing was fitted to them."}, "values": {"host_band_gap_eV": 1.47, "stable_charges": [3, 1, -1], "further_charges_may_be_stable": true, "transition_levels": [{"charges": "+3/+1", "above_valence_band_eV": 0.18, "below_conduction_band_eV": 1.28}, {"charges": "+1/-1", "above_valence_band_eV": 0.33, "below_conduction_band_eV": 1.14}]}}, "DD-RSH-CAM": {"method": {"name": "DD-RSH-CAM supercell at one k-point, with the atoms relaxed from where r²SCAN+rVV10 left them after a search in PBEsol, and from the structures that were supplied afterwards, and corrected for its size, with r²SCAN+rVV10's changes of energy in a larger supercell of 144 atoms at four k-points", "program": "Our DFT code, after the semilocal runs in VASP 6.6.1, with our own scripts for the search, the relaxations and the size correction", "known_error": "As it's run here, against 9 measured levels of interstitials (all in Si or Ge), this method was 0.23 eV off on average, or 20% of the gap (54% at worst), and mostly too high, where guessing mid-gap is 26% off. Any that it didn't find in the gap (2) count as at its edge. That missed our pass mark, since it lacked over a fifth of the levels. It gave no value for 1 more. The tests of the method as it's run here weren't blind: the calculation, and our rules for which values count, were refined after results on those cases had been seen, though nothing was fitted to them."}, "values": {"host_band_gap_eV": 1.41, "stable_charges": [3, 1, -1], "further_charges_may_be_stable": true, "transition_levels": [{"charges": "+3/+1", "above_valence_band_eV": 0.2, "below_conduction_band_eV": 1.21}, {"charges": "+1/-1", "above_valence_band_eV": 0.32, "below_conduction_band_eV": 1.09}]}}}, "agreement": "The functionals r²SCAN+rVV10, HSE06 and DD-RSH-CAM agree that this defect can turn positive (a donor level) or negative (an acceptor level), and that it is stable at a charge of +3, +1 and −1. A level counts here however deep it is, and needn't dope the crystal. Further charges may be stable in each. Of the levels that can be compared, (+3/+1) differs most: r²SCAN+rVV10, HSE06 and DD-RSH-CAM put it 6%, 12% and 14% of the way up their gaps, and differ by 8% of the gap. These results aren't independent: they share the structures that were supplied, the hybrids otherwise start from r²SCAN+rVV10's structures and spins, or from each other's, and try no other charge, and r²SCAN+rVV10 takes HSE06's band edges.", "formation_energy_from_the_elements_in_mid_gap": {"about": "The guest comes from its element at 0 K, and any atom that it replaces returns to its own, so no compound limits their chemical potentials. The Fermi level is in the middle of HSE06's gap, and each method has its own lowest charge there. The elements have r²SCAN's structures and magnetic orders in each method, but for weak moments and moves worth under 0.05 eV, and any change that r²SCAN found in a larger supercell is added in each. Unless it's noted otherwise, the r²SCAN and rev-vdW-DF2 values are VASP's, shifted by our DFT code's difference from it on single points in r²SCAN. The HSE06 value comes from the same code and supercells as its levels, with no dispersion forces. The rev-vdW-DF2 value comes from single points in VASP on r²SCAN's structures and spins, at each charge within 0.5 eV of the lowest in r²SCAN. HSE06's and rev-vdW-DF2's formation energies haven't been checked against measurements.", "r²SCAN+rVV10": {"program": "VASP, shifted towards our DFT code", "charge": -1, "energy_eV": 1.32}, "HSE06": {"program": "our DFT code", "charge": -1, "energy_eV": 1.42, "by_charge_with_fermi_level_at_valence_band_top_eV": {"+3": 1.14, "+1": 1.5, "−1": 2.15}}, "rev-vdW-DF2": {"program": "VASP, shifted towards our DFT code", "charge": -1, "energy_eV": 1.24}, "agreement": {"on_the_sign": "they agree", "spread_eV": 0.18, "spread_as_percent_of_the_mean_size": 14}}, "explaining_quantities": {"about": "These are for the first supercell, and the charges that came out stable, except those whose energy is only an estimate. Each functional relaxes from the last one's structure, and stops once it's predicted to gain under 8 meV more (16 in r²SCAN, after its first step), so distances may be a few hundredths of an Å off its own minimum, or still the last one's. One k-point can split bonds that should be equal, by as much as 6% for a soft centre in a narrow gap, and so a splitting of that size doesn't show a real distortion. A guest's move off its site may be false too. Orbitals are Kohn–Sham ones at the supercell's one k-point, which misses the band edges, and count from that functional's own valence-band top with no correction for the cell's charge, so they aren't transition levels. The nearest atoms needn't all be bonded.", "host_band_edges_on_r²SCAN+rVV10's_structure_with_the_mean_potentials_aligned": {"r²SCAN+rVV10": {"valence_band_top_eV": 0.0, "conduction_band_bottom_eV": 1.1}, "HSE06": {"valence_band_top_eV": -0.16, "conduction_band_bottom_eV": 1.3}}, "host_static_permittivity_in_r²SCAN_principal_values": [17.0, 17.6, 21.9], "r²SCAN+rVV10": {"moments_and_shares": "within VASP's atomic spheres", "by_charge": {"+3": {"nearest_atoms_Å": {"S": [2.28], "Se": [2.51, 2.55], "Ge": [2.93]}, "largest_move_of_a_host_atom_Å": 1.28, "the_cell's_moment_μB": 0, "highest_filled_orbital": {"eV": -0.17, "percent_on_the_guest": 0}, "lowest_empty_orbital": {"eV": 0.89, "percent_on_the_guest": 12}}, "+1": {"nearest_atoms_Å": {"Se": [2.44, 2.46], "Ge": [2.52], "S": [3.0]}, "largest_move_of_a_host_atom_Å": 1.85, "the_cell's_moment_μB": 0, "highest_filled_orbital": {"eV": -0.06, "percent_on_the_guest": 8}, "lowest_empty_orbital": {"eV": 1.1, "percent_on_the_guest": 5}}, "-1": {"nearest_atoms_Å": {"S": [2.19], "Ge": [2.51, 2.55, 2.56]}, "largest_move_of_a_host_atom_Å": 1.45, "the_cell's_moment_μB": 0, "highest_filled_orbital": {"eV": 0.02, "percent_on_the_guest": 6}, "lowest_empty_orbital": {"eV": 1.28, "percent_on_the_guest": 1}}}}, "HSE06": {"moments_and_shares": "Hirshfeld's and Voronoi's, in our DFT code", "by_charge": {"+3": {"nearest_atoms_Å": {"S": [2.26], "Se": [2.48, 2.51], "Ge": [2.96]}, "largest_move_of_a_host_atom_Å": 1.28, "the_cell's_moment_μB": 0, "highest_filled_orbital": {"eV": -0.15, "percent_on_the_guest": 0}, "lowest_empty_orbital": {"eV": 1.31, "percent_on_the_guest": 9}}, "+1": {"nearest_atoms_Å": {"Se": [2.42, 2.43], "Ge": [2.51], "S": [3.01]}, "largest_move_of_a_host_atom_Å": 1.85, "the_cell's_moment_μB": 0, "highest_filled_orbital": {"eV": -0.06, "percent_on_the_guest": 8}, "lowest_empty_orbital": {"eV": 1.5, "percent_on_the_guest": 4}}, "-1": {"nearest_atoms_Å": {"S": [2.19], "Ge": [2.52, 2.54, 2.55]}, "largest_move_of_a_host_atom_Å": 1.46, "the_cell's_moment_μB": 0, "highest_filled_orbital": {"eV": 0.02, "percent_on_the_guest": 7}, "lowest_empty_orbital": {"eV": 1.66, "percent_on_the_guest": 1}}}}, "DD-RSH-CAM": {"moments_and_shares": "Hirshfeld's and Voronoi's, in our DFT code", "by_charge": {"+3": {"nearest_atoms_Å": {"S": [2.27], "Se": [2.49, 2.52], "Ge": [2.95]}, "largest_move_of_a_host_atom_Å": 1.28, "the_cell's_moment_μB": 0, "highest_filled_orbital": {"eV": -0.14, "percent_on_the_guest": 0}, "lowest_empty_orbital": {"eV": 1.26, "percent_on_the_guest": 9}}, "+1": {"nearest_atoms_Å": {"Se": [2.42, 2.44], "Ge": [2.53], "S": [3.0]}, "largest_move_of_a_host_atom_Å": 1.84, "the_cell's_moment_μB": 0, "highest_filled_orbital": {"eV": -0.05, "percent_on_the_guest": 8}, "lowest_empty_orbital": {"eV": 1.47, "percent_on_the_guest": 4}}, "-1": {"nearest_atoms_Å": {"S": [2.19], "Ge": [2.53, 2.56, 2.56]}, "largest_move_of_a_host_atom_Å": 1.46, "the_cell's_moment_μB": 0, "highest_filled_orbital": {"eV": 0.03, "percent_on_the_guest": 7}, "lowest_empty_orbital": {"eV": 1.61, "percent_on_the_guest": 1}}}}}, "structure": {"host": {"relaxed_in": "r²SCAN+rVV10", "relaxed_by": "our DFT code", "cell": {"a": 5.879, "b": 5.879, "c": 11.485, "alpha": 101.76, "beta": 102.22, "gamma": 100.71}, "sites": [["Ge", "2i", 0.1277, 0.246, 0.1248], ["Ge", "2i", 0.2418, 0.616, 0.6208], ["Ge", "2i", 0.2437, 0.8702, 0.3798], ["Ge", "2i", 0.3627, 0.2547, 0.8678], ["Se", "2i", 0.2075, 0.697, 0.1512], ["Se", "2i", 0.2975, 0.8064, 0.8498], ["Se", "2i", 0.3033, 0.2989, 0.3545], ["S", "2i", 0.1889, 0.2112, 0.6502]], "starting_structure": "an ordered model of a disordered alloy, made by putting other elements into a structure from the Materials Project or the Crystallography Open Database and relaxing it with the learned potential PET-OMat"}, "defect_in_r²SCAN+rVV10": {"supercell_vectors_Å": [[-11.759, 0.017, -0.021], [3.539, -2.952, -10.849], [-3.71, -11.548, 0.007]], "the_16_nearest_atoms_from_the_guest_by_charge_Å": {"+3": [["S", 1.7, -1.39, 0.64], ["Se", 0.84, 1.53, -1.8], ["Se", -1.39, -1.17, -1.79], ["Ge", 0.11, 2.54, 1.46], ["Ge", -2.5, -0.54, 1.46], ["Se", -2.31, 1.9, 0.56], ["Ge", 0.72, -0.65, -3.16], ["Ge", 0.2, -0.12, 3.39], ["Ge", -2.64, 2.18, -2.08], ["Se", 3.73, 1.69, 0.49], ["Se", -0.96, -4.02, 0.49], ["Ge", 1.56, -3.83, 0.73], ["Ge", 4.06, -0.83, 0.73], ["Ge", 3.39, 2.01, -2.0], ["Ge", -1.39, -3.77, -1.99], ["Se", 0.15, -2.62, 3.71]], "+1": [["Se", 0.79, -2.3, 0.18], ["Se", 0.1, 0.59, 2.38], ["Ge", 1.96, 1.5, -0.5], ["S", -2.92, 0.66, 0.28], ["Ge", -1.34, -0.72, -2.77], ["Ge", -1.8, -2.7, -0.08], ["Se", -0.37, 3.45, 0.17], ["S", 3.6, -0.03, -0.09], ["Ge", -2.49, 0.31, 2.63], ["Se", -1.37, 1.86, -3.0], ["Ge", 1.08, 2.26, -2.88], ["S", 2.17, -1.07, -3.09], ["Se", -2.22, -2.21, 2.4], ["Ge", 1.28, -2.69, 2.74], ["Ge", 0.07, 3.17, 2.65], ["Ge", 3.53, 0.12, 2.3]], "-1": [["S", -1.31, 1.13, 1.34], ["Ge", -0.27, -2.34, 0.84], ["Ge", 2.34, 0.59, 0.82], ["Ge", -0.94, 0.75, -2.26], ["Se", 2.69, 0.21, -1.66], ["Se", 0.18, -2.83, -1.6], ["Se", -0.99, 3.21, -1.6], ["Se", -3.36, 0.37, -1.56], ["Se", 2.02, 3.13, 0.63], ["Se", -2.81, -2.51, 0.6], ["Ge", -1.39, 3.61, 0.9], ["Ge", -3.8, 0.71, 0.96], ["Ge", 2.69, -2.35, -1.86], ["Se", 3.04, -2.6, 0.67], ["Ge", 1.62, -1.48, 3.51], ["Ge", 1.51, 3.53, -1.85]]}}}, "notes": {"on all the methods": ["Charges from +3 to −3 were calculated, in a supercell of 64 atoms whose images lie 11.8 Å apart. There, at one mean-value k-point, away from Γ, VASP relaxed 179 defect structures with PBEsol, and then, with r²SCAN+rVV10, the best at each charge that the defect held. A relaxation stops, often at its first step in the second functional, once it is predicted to gain under 4 meV more in the first or 8 meV in the second (16 after its first step), and that gain is counted. One that runs out of steps may have up to 50 meV left. The size correction (after Kumagai and Oba) uses a static permittivity of 17 to 22 by axis. Of the structures in PBEsol, 60 began from random places, at charges of +3, +2, +1, 0 and −1, and one of these came to no usable end. Where PBEsol left other forms near the best there, the lowest few were relaxed in r²SCAN+rVV10 too. Last, five in PBEsol began from the best structure of a nearby charge. That stage, with its finds carried to nearby charges, lowered the first supercell's own state by 0.08 eV at +3, 0.17 eV at +2 and 0.08 eV at +1. After all that, two more structures were supplied, since other runs of ours suggested a lower state or a further stable charge. At +1 and −3 there were two that we had reached by relaxations, at this charge or others, from a starting structure with the guest in a host atom's place and that atom beside it. Each was relaxed in r²SCAN+rVV10 in the first supercell and, if it was sound there, in the larger one, which decides. That lowered r²SCAN+rVV10's own state by 0.11 eV at +1 and 0.58 eV at −3. Each form that we had reached so was also tried in PBEsol at any nearby charge where it seemed promising, and only the best were supplied.", "But for what was supplied, only its likeliest places and some random ones were calculated, so a lower one may have been missed.", "A guest that takes a host atom's site, and leaves that atom between the others, can count as this defect too, but the search often misses such forms. The values aren't compared with those of the two as separate defects, which may cost less.", "Only the nearest neighbours are listed, so longer bonds may be left out.", "Every value leaves out spin–orbit coupling, which in r²SCAN+rVV10 hardly changes the host's gap.", "The host was relaxed with its symmetry kept. On a coarser k-mesh that both codes took, VASP's gap with the supercell's PAW files differs from our DFT code's in HSE06 by −0.006 eV (−0.4%), and in DD-RSH-CAM by +0.026 eV (+1.8%).", "DD-RSH-CAM's share of exact exchange comes from the electronic permittivity in r²SCAN, and wasn't made self-consistent. Fitted to the screening in the random-phase approximation on r²SCAN's bands, its inverse range is 1.24 Å⁻¹.", "The search can still miss a lower structure. In 91 settled defects of a random sample, twelve further random starting structures at each charge that they held lowered the least energy at some Fermi level by over 0.1 eV in 11, in r²SCAN's first supercell. The median of those falls was 0.4 eV (17% of the gap), and the largest 1.9 eV. Counting unstable charges too, 27 of 424 states fell by over 0.1 eV. This record's values include no such further random structures.", "At a charge of +3, +2 and +1, the stage with random starts replaced the search's earlier state, for a gain of under 0.5 eV. That earlier state didn't go on to any larger supercell or hybrid, where it could be the lower. ", "To scale any error here, 0.1 eV is 6.9% of this crystal's gap in HSE06. The tests and other runs of ours that the methods' notes cite mostly used earlier builds of the programs."], "on r²SCAN+rVV10": ["Aligned by the mean electrostatic potential, HSE06's valence-band top lies 0.16 eV below r²SCAN+rVV10's, and its conduction-band bottom 0.19 eV above r²SCAN+rVV10's, whose gap is 1.10 eV with the supercell's settings. Unless it is said below, a deep level stays put while those edges move, so its depth changes by that edge's shift.", "With r²SCAN+rVV10, VASP also relaxed the states that are stable or nearly so in a larger supercell, of 144 atoms whose images lie 15.6 Å apart, and corrected them likewise. That changed their energies by +0.01 eV at +3, −0.06 eV at +2, −0.04 eV at +1, +0.01 eV at 0, −0.05 eV at −1 and +0.02 eV at −3. In that cell they and the perfect crystal were last relaxed with four k-points in place of one, which by itself changed their energies by up to 0.08 eV, except that a state with a trapped or a widely spread carrier kept one, and takes that change from a state without it. The results include those changes, while the structures and the relaxation that follows a capture are the first cell's. Any other charge takes the change of the nearest one that was repeated. Counting from the valence-band top, the first cell alone gave (+3/+1) at 0.12 eV; (+1/−1) at 0.29 eV.", "The level (+3/+1) takes more than one electron at once, but there the charge +2 lies 0.06 eV higher, so near that a negative U isn't shown. The level (+1/−1) takes more than one electron at once (negative U), and there the charge 0 lies 0.21 eV higher.", "At a charge of −1, it has 1 S at 2.19 Å and 3 Ge at 2.51 to 2.56 Å, and one S atom has moved 1.4 Å away from it. At a charge of +1, it has 2 Se at 2.45 Å and 1 Ge at 2.52 Å, and one Ge atom has moved 1.8 Å away from it. At a charge of +3, it has 1 S at 2.28 Å and 2 Se at 2.51 to 2.55 Å, and one Ge atom has moved 1.3 Å away from it.", "At a charge of −3 it or the atoms near it can rearrange, but the best such structure that was found misses being stable by 0.18 eV where it comes nearest: it has 4 Ge at 2.41 to 2.60 Å, and one S atom has moved 3.0 Å away from it.", "These energies put the crystal 31 meV per atom above its competing phases of other formulas, so it is taken as level with them, which narrows the chemical potentials' range or fixes them. From its element at 0 K, whatever else that would form, it costs 0.16 eV less.", "The following capture's numbers are only for information, and aren't settled, since a carrier has a wide orbital, which so small a cell confines. At a charge of +1 the defect can capture an electron from the conduction-band bottom, which frees 0.95 eV. The atoms then rearrange, by 33.1 amu^½ Å in mass-weighted distance. An atom moves by 1.5 Å or more, even to the nearest copy of the final structure. Any error in HSE06's gap passes into these energies. So this capture's relaxation may include a step from one well to another, which one pair of parabolas doesn't describe, and no phonon energy, Huang–Rhys factor, barrier or width is given. This capture is at the level (+1/0), 0.50 eV above the valence-band top and 0.95 eV below the conduction-band bottom. That isn't among the levels above, since the state at a charge of 0 misses being stable by 0.21 eV where it comes nearest. In that state, with one unpaired electron and 45% of the atoms' spin on one S, three Ge, one As and one Se, it has 1 S at 2.18 Å and 3 Ge at 2.51 to 2.63 Å, and one S atom has moved 1.5 Å away from it.", "That near the valence-band top, and at so high a charge, (+3/+1) may not lie in the gap at all, given the error of the correction for the cell's size. The study stops at a charge of +3, though the defect may have more electrons to lose. So a level may be missing, and the formation energy too high where the Fermi level is low.", "The level (+3/+1) lies inside r²SCAN's own valence band, and would leave the gap if it moved with that edge to HSE06's.", "The chemical potentials rest on energies at 0 K in r²SCAN+rVV10, by our DFT code, of the elements, the host and any competing phases, each relaxed within its symmetry and searched for lower magnetic states in small cells. Those phases were picked from lists of known and predicted crystals by earlier calculations and learned potentials' estimates, so one may have been missed. Unmeasured cells that seem to be only the host with a little of the guest weren't counted.", "The potentials depend on a compound of which our lists have no measured structure. If it isn't really so stable, the defect would usually cost less."], "on HSE06": ["Our DFT code then relaxed the perfect cell and nine of the defect's structures in HSE06, on the same lattice but without dispersion forces. The perfect cell's atoms moved by up to 0.02 Å, which gained 0.02 eV, and the defect's structures were given the same moves beforehand. The valence-band top and the gap of 1.47 eV are HSE06's by our DFT code for the crystal's own cell, whose atoms were relaxed likewise, but on a k-mesh and with its symmetry kept. That widened the gap by 0.01 eV.", "At each structure's end our DFT code searched for a lower electronic state, with the net spin free. The atoms were held in that search, so it can miss a state that is lower only once they have moved. For the states that count it found none more than 0.03 eV lower.", "Last, this hybrid relaxed the defect straight from each supplied structure. At +1 and −3 that gave the state that counts, whose gain on relaxing is from there.", "With r²SCAN+rVV10, VASP also relaxed the states that are stable or nearly so in a larger supercell, of 144 atoms whose images lie 15.6 Å apart, and corrected them likewise. That changed their energies by +0.01 eV at +3, −0.06 eV at +2, −0.04 eV at +1, +0.01 eV at 0, −0.05 eV at −1 and +0.02 eV at −3. In that cell they and the perfect crystal were last relaxed with four k-points in place of one, which by itself changed their energies by up to 0.08 eV, except that a state with a trapped or a widely spread carrier kept one, and takes that change from a state without it. HSE06 wasn't run in that cell, and its energies at those charges are given the same changes. Any other charge takes the change of the nearest one that was repeated.", "As the Fermi level rises through the gap, the defect's charge goes from +3 to +1, then −1. (+3/+1) lies 0.18 eV above the valence-band top and 1.28 eV below the conduction-band bottom. It takes more than one electron at once (negative U), and there the charge +2 lies 0.12 eV higher. (+1/−1) lies 0.33 eV above the valence-band top and 1.14 eV below the conduction-band bottom. It takes more than one electron at once (negative U), and there the charge 0 lies 0.13 eV higher.", "Counting from the valence-band top, the study from r²SCAN+rVV10's energies, in HSE06's gap of 1.46 eV on r²SCAN's structure, has (+3/+1) at 0.09 eV; (+1/−1) at 0.29 eV.", "At a charge of −1, it has 1 S at 2.19 Å and 3 Ge at 2.52 to 2.55 Å, and one S atom has moved 1.5 Å away from it. At a charge of +1, it has 2 Se at 2.42 Å and 1 Ge at 2.51 Å, and one Ge atom has moved 1.8 Å away from it. At a charge of +3, it has 1 S at 2.26 Å and 2 Se at 2.48 to 2.51 Å, and one Ge atom has moved 1.3 Å away from it.", "At a charge of −3 it can rearrange, but the best such structure that was found misses being stable by 0.34 eV where it comes nearest: it has 4 Ge at 2.41 to 2.60 Å, and one S atom has moved 3.0 Å away from it.", "The defect's own relaxation in HSE06 gained 0.04 eV at +3, 0.05 eV at +2, 0.02 eV at +1, 0.03 eV at 0, 0.03 eV at −1 and 0.03 eV at −3.", "The following capture's numbers are only for information, and aren't settled, since one of its two states isn't counted as stable. At a charge of +1 the defect can capture an electron from the conduction-band bottom, which frees 1.01 eV. The atoms then rearrange, by 33.0 amu^½ Å in mass-weighted distance, and give 0.98 eV to phonons, so the emission peaks at 0.03 eV. Of that relaxation, 0.04 eV is the correction for the cell's size, mostly for the ions' polarisation beyond it. The motion and its forces are only those within the cell. An atom moves by 1.5 Å or more, even to the nearest copy of the final structure. Any error in HSE06's gap passes into these energies. So this capture's relaxation may include a step from one well to another, which one pair of parabolas doesn't describe, and no phonon energy, Huang–Rhys factor, barrier or width is given. This capture is at the level (+1/0), 0.45 eV above the valence-band top and 1.01 eV below the conduction-band bottom. That isn't among the levels above, since the state at a charge of 0 misses being stable by 0.13 eV where it comes nearest. In that state, with one unpaired electron and 48% of the atoms' spin on three Ge, one As, one S and one Se, it has 1 S at 2.18 Å and 3 Ge at 2.52 to 2.62 Å, and one S atom has moved 1.5 Å away from it.", "That near the valence-band top, and at so high a charge, (+3/+1) may not lie in the gap at all, given the error of the correction for the cell's size. The study stops at a charge of +3, though the defect may have more electrons to lose. So a level may be missing where the Fermi level is low."], "on DD-RSH-CAM": ["Our DFT code then relaxed the perfect cell and nine of the defect's structures in DD-RSH-CAM, on the same lattice but without dispersion forces. The perfect cell's atoms moved by up to 0.02 Å, which gained 0.01 eV, and the defect's structures were given the same moves beforehand. The valence-band top and the gap of 1.41 eV are DD-RSH-CAM's by our DFT code for the crystal's own cell, whose atoms were relaxed likewise, but on a k-mesh and with its symmetry kept. That hardly changed the gap. DD-RSH-CAM's share of exact exchange falls from 100% at short range to 8% at long range, which is the inverse of the crystal's electronic permittivity, and is half way between at 0.4 Å.", "At each structure's end our DFT code searched for a lower electronic state, with the net spin free. The atoms were held in that search, so it can miss a state that is lower only once they have moved. For the states that count it found none more than 0.03 eV lower.", "Last, this hybrid relaxed the defect straight from each supplied structure. At +1 and −3 that gave the state that counts, whose gain on relaxing is from there.", "With r²SCAN+rVV10, VASP also relaxed the states that are stable or nearly so in a larger supercell, of 144 atoms whose images lie 15.6 Å apart, and corrected them likewise. That changed their energies by +0.01 eV at +3, −0.06 eV at +2, −0.04 eV at +1, +0.01 eV at 0, −0.05 eV at −1 and +0.02 eV at −3. In that cell they and the perfect crystal were last relaxed with four k-points in place of one, which by itself changed their energies by up to 0.08 eV, except that a state with a trapped or a widely spread carrier kept one, and takes that change from a state without it. DD-RSH-CAM wasn't run in that cell, and its energies at those charges are given the same changes. Any other charge takes the change of the nearest one that was repeated.", "As the Fermi level rises through the gap, the defect's charge goes from +3 to +1, then −1. (+3/+1) lies 0.20 eV above the valence-band top and 1.21 eV below the conduction-band bottom. It takes more than one electron at once (negative U), and there the charge +2 lies 0.10 eV higher. (+1/−1) lies 0.32 eV above the valence-band top and 1.09 eV below the conduction-band bottom. It takes more than one electron at once, but there the charge 0 lies 0.08 eV higher, so near that a negative U isn't shown.", "Counting from the valence-band top, the study from r²SCAN+rVV10's energies, in HSE06's gap of 1.5 eV, has (+3/+1) at 0.09 eV; (+1/−1) at 0.29 eV. That puts (+3/+1) 1.36 eV and (+1/−1) 1.17 eV below HSE06's conduction-band bottom.", "At a charge of −1, it has 1 S at 2.19 Å and 3 Ge at 2.53 to 2.56 Å, and one S atom has moved 1.5 Å away from it. At a charge of +1, it has 2 Se at 2.43 Å and 1 Ge at 2.53 Å, and one Ge atom has moved 1.8 Å away from it. At a charge of +3, it has 1 S at 2.27 Å and 2 Se at 2.49 to 2.52 Å, and one Ge atom has moved 1.3 Å away from it.", "At a charge of −3 it can rearrange, but the best such structure that was found misses being stable by 0.41 eV where it comes nearest: it has 4 Ge at 2.42 to 2.60 Å, and one S atom has moved 3.0 Å away from it.", "The defect's own relaxation in DD-RSH-CAM gained 0.03 eV at +3, 0.04 eV at +2, 0.02 eV at +1, 0.02 eV at 0, 0.02 eV at −1 and 0.02 eV at −3.", "The following capture's numbers are only for information, and aren't settled, since one of its two states isn't counted as stable. At a charge of +1 the defect can capture an electron from the conduction-band bottom, which frees 1.01 eV. The atoms then rearrange, by 33.1 amu^½ Å in mass-weighted distance, and give 0.96 eV to phonons, so the emission peaks at 0.05 eV. Of that relaxation, 0.04 eV is the correction for the cell's size, mostly for the ions' polarisation beyond it. The motion and its forces are only those within the cell. An atom moves by 1.5 Å or more, even to the nearest copy of the final structure. Any error in DD-RSH-CAM's gap passes into these energies. So this capture's relaxation may include a step from one well to another, which one pair of parabolas doesn't describe, and no phonon energy, Huang–Rhys factor, barrier or width is given. This capture is at the level (+1/0), 0.40 eV above the valence-band top and 1.01 eV below the conduction-band bottom. That isn't among the levels above, since the state at a charge of 0 misses being stable by 0.08 eV where it comes nearest. In that state, with one unpaired electron and 45% of the atoms' spin on three Ge, one As, one S and one Se, it has 1 S at 2.18 Å and 3 Ge at 2.53 to 2.63 Å, and one S atom has moved 1.5 Å away from it.", "That near the valence-band top, and at so high a charge, (+3/+1) may not lie in the gap at all, given the error of the correction for the cell's size. The study stops at a charge of +3, though the defect may have more electrons to lose. So a level may be missing where the Fermi level is low."]}, "run_times": ["HSE06 single point, with a search for lower states, in our DFT code (64 atoms): 206 s on 8 vCPUs (AMD EPYC).", "HSE06 relaxation, with a search for lower states, in our DFT code, 8 runs (64 to 65 atoms): 131 to 2,711 s each on 8 vCPUs (AMD EPYC, Intel Xeon).", "HSE06 band edges of the host in our DFT code (16 atoms): 18 s on 16 vCPUs (AMD EPYC).", "HSE06 relaxation of the host's own cell in our DFT code (16 atoms): 236 s on 8 vCPUs (Intel Xeon).", "HSE06 band edges of the host in our DFT code (16 atoms): 35 s on 8 vCPUs (AMD EPYC).", "DD-RSH-CAM single point, with a search for lower states, in our DFT code (64 atoms): 311 s on 8 vCPUs (AMD EPYC).", "DD-RSH-CAM relaxation, with a search for lower states, in our DFT code, 8 runs (64 to 65 atoms): 286 to 5,787 s each on 8 vCPUs (AMD EPYC, Intel Xeon).", "DD-RSH-CAM band edges of the host in our DFT code (16 atoms): 32 s on 16 vCPUs (AMD EPYC).", "DD-RSH-CAM relaxation of the host's own cell in our DFT code (16 atoms): 495 s on 8 vCPUs (Intel Xeon).", "DD-RSH-CAM band edges of the host in our DFT code (16 atoms): 177 s on 8 vCPUs (Intel Xeon).", "HSE06 relaxation, with a search for lower states, in our DFT code, 3 runs (65 atoms): 15 to 26 s each on one H100.", "HSE06 single point, with a search for lower states, in our DFT code (65 atoms): 14 s on one H100.", "DD-RSH-CAM relaxation, with a search for lower states, in our DFT code, 3 runs (65 atoms): 21 to 34 s each on one H100.", "DD-RSH-CAM single point, with a search for lower states, in our DFT code (65 atoms): 21 s on one H100.", "HSE06 single point of a reference in our DFT code (2 atoms): 28 s on 8 vCPUs (AMD EPYC).", "r²SCAN+rVV10 single point, with a search for lower states, in our DFT code, 4 runs (64 to 65 atoms): 106 to 227 s each on 8 vCPUs (AMD EPYC 9755, Intel Xeon).", "r²SCAN+rVV10 single point of a reference in our DFT code (2 atoms): 7 s on 8 vCPUs (Intel Xeon).", "G₀W₀ of the host in our DFT code (16 atoms): 109 s on 16 vCPUs (Intel Xeon).", "G₀W₀ of a doped supercell in our DFT code, 2 runs (65 atoms): 166 to 189 s each on 16 vCPUs (Intel Xeon)."]}